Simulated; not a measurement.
{"material": "amorphous SiO₂/largely crystalline HfO₂ with an oxide layer of 75% B and 25% Pm", "family": "dipole layers between amorphous silica and largely crystalline hafnia", "design": {"dopant": "B", "codopant": "Pm", "share": 25}, "added_cations_1e14_per_cm2": {"B": 5.44, "Pm": 1.81}, "method": "Learned potentials made this structure. NEP89 quenched the two films, and PET-MAD relaxed them, and then, with every mass set to 25 u, melted the middle of the stack at 5000 K, held it at 3200 K for 4.5 ps, cooled it to 1400 K in 9 ps and then to 100 K, and relaxed it. r²SCAN in our DFT code at 500 eV (PAW, Γ point, dipole correction) then relaxed it for up to 12 steps, towards 0.12 eV/Å. Atoms tagged 0 stayed where the potentials put them, and those tagged 2 moved as one body. The undoped stacks' and crystalline oxides' values were calculated beforehand in our DFT code, with the same PAW files. A threshold shift is the vacuum step of a blank, which is the same stack with a layer of HfO₂, less this stack's. The learned potential is poor for open 4f shells, so it melted La in place of Pm, and only the DFT relaxation tells the two apart. There Pm is trivalent, with its 4f electrons held in the core, so their levels are left out of the gap.", "check_against_measurements": "This method missed its check: for six elements, differences between mean shifts were 0.32 V off, where 0.25 was allowed and predicting no change gives 0.44. That supports a large change's direction, and not its size. The other quantities are unchecked. No measured shift was compared for B. No measured shift was compared for Pm.", "limits": "There is no silicon channel, gate metal or fixed charge, and the layer was put at the interface by hand. The potentials have no explicit long-range electrostatics. PET-MAD's energies favour large dipoles more than r²SCAN's do, so it probably exaggerates differences between layers. The slab's free faces can set its gap. The melt's height is fixed by an assumed volume for each oxide, which the added thickness mostly repeats.", "note": "This is one small glass. Its step scatters from glass to glass by 0.6 to 1.2 V, depending on the layer, so only the mean of many is a prediction. A state's shares are as our DFT code divides it among the atoms, and another division would give other shares.", "caution": "Some of these results are doubtful; see the notes after them.", "zero_of_the_shifts": "The blank only adds HfO₂ to HfO₂, which should shift nothing, yet its vacuum step lies 0.26 ± 0.05 V from that of the stack with no layer, for an unknown cause. So the zero of these shifts is unsure by about that much, and those from the blank were mostly more negative than the measured ones.", "threshold_shift_of_all_cells_V": {"mean": -0.311, "standard_error": 0.077, "cells": 128, "mean_from_the_stack_with_no_layer": -0.047}, "r2SCAN": {"vacuum_step_hafnia_less_silica_eV": -2.275, "slab_gap_eV": 3.403, "highest_filled_state_shares": {"O": 0.95, "Si": 0.04, "Hf": 0.0, "B": 0.0, "Pm": 0.01}, "lowest_empty_state_shares": {"O": 0.42, "Si": 0.0, "Hf": 0.58, "B": 0.0, "Pm": 0.0}, "threshold_shift_V": 1.309, "largest_force_left_eV_per_angstrom": 2.71, "dopants": {"B": {"effective_coordination_number": 2.98, "oxygen_bond_angstrom": 1.377, "share_of_its_oxygens_on_Si": 0.5, "share_of_its_oxygens_on_Hf": 0.31}, "Pm": {"effective_coordination_number": 5.58, "oxygen_bond_angstrom": 2.365, "share_of_its_oxygens_on_Si": 0.27, "share_of_its_oxygens_on_Hf": 0.64}}, "Si_O_Si_bridges": 42, "oxygens_on_one_Si": 12, "O_O_bonds": 0}, "HSE06_on_that_structure": {"vacuum_step_hafnia_less_silica_eV": -2.445, "slab_gap_eV": 4.418}, "structure_from_the_learned_potentials": {"cell_angstrom": [10.5, 10.5, 29.0], "elements": "O Si Si Si O O O Si O O O O O O O Si O O Si Si O O Si O O Si O O Si O Si O Si O Si O O O Si O O O O O Si Si O O O Si O O O O Si O O Si O O O O O Si O Si O Si Si Si O O O O Hf O O O Hf Hf O Hf O Hf Hf O O Hf O O O O Hf O O O O Hf Hf O O O Hf O O Hf O O O O Hf O Hf Hf O O Hf Hf Hf O O O O O O O O O Hf O O Hf Hf Hf Hf O O O O Hf O O O O B B O O O B O O Pm B O O O Pm B O B O O O", "tags": "00010101100101010011101101110001011110000001000010010101011110101100010112121211111222221212111212222222112122211212121121221211112122121122211111111111111111111111", "positions_angstrom": [[7.743, 0.365, 5.667], [9.655, 6.299, 8.286], [7.18, 1.645, 6.542], [7.694, 4.599, 12.24], [1.966, 5.513, 5.869], [2.786, 3.852, 9.839], [10.245, 7.582, 7.501], [2.092, 9.238, 10.418], [1.376, 0.102, 10.982], [6.762, 8.245, 5.472], [7.498, 1.3, 8.12], [9.381, 0.092, 14.777], [8.402, 5.485, 7.635], [5.158, 10.121, 13.017], [0.429, 5.288, 8.207], [7.893, 10.344, 14.174], [3.124, 0.401, 6.893], [3.268, 7.054, 7.631], [10.063, 7.599, 11.039], [1.849, 3.563, 11.092], [6.922, 5.698, 11.325], [9.973, 4.476, 5.916], [5.313, 6.101, 11.365], [5.242, 7.507, 12.183], [5.882, 6.712, 7.46], [10.454, 5.189, 12.539], [7.904, 5.207, 13.792], [7.147, 10.083, 10.225], [1.796, 0.036, 7.763], [5.55, 1.588, 6.343], [4.544, 6.226, 8.218], [1.066, 8.012, 10.644], [3.195, 3.532, 8.31], [9.393, 6.759, 9.809], [0.461, 0.368, 14.676], [6.73, 3.787, 15.266], [0.291, 4.724, 14.06], [1.057, 1.199, 8.658], [6.973, 10.341, 8.669], [4.412, 6.795, 5.333], [4.245, 4.676, 7.836], [9.366, 8.758, 5.481], [4.045, 2.17, 8.418], [4.556, 4.912, 12.146], [7.913, 9.271, 6.062], [8.308, 4.665, 6.238], [7.144, 5.593, 5.434], [2.264, 9.379, 8.809], [0.584, 2.668, 10.687], [2.872, 6.86, 6.054], [5.365, 10.351, 8.311], [4.777, 6.356, 9.816], [7.734, 9.245, 7.71], [3.494, 9.063, 11.124], [6.051, 6.814, 5.848], [9.407, 0.767, 10.376], [7.751, 3.126, 6.212], [8.424, 10.277, 11.194], [9.158, 8.871, 11.403], [3.258, 8.367, 13.655], [10.133, 6.761, 12.422], [1.903, 3.441, 7.298], [9.253, 4.396, 11.809], [0.908, 4.65, 6.775], [1.33, 4.928, 11.733], [4.372, 8.862, 12.505], [0.64, 10.018, 6.792], [0.274, 8.526, 6.301], [4.538, 0.976, 7.461], [0.455, 1.165, 10.17], [1.712, 7.989, 5.663], [7.951, 0.312, 12.644], [1.725, 5.926, 18.064], [2.203, 5.864, 21.846], [8.126, 2.14, 19.524], [10.176, 2.369, 21.639], [4.617, 9.315, 17.146], [2.204, 9.365, 21.848], [3.112, 2.406, 19.845], [3.223, 5.919, 19.383], [4.402, 6.08, 17.784], [8.05, 5.941, 19.624], [7.03, 6.056, 17.978], [3.669, 9.363, 23.246], [6.334, 0.62, 22.144], [7.449, 2.372, 21.847], [4.921, 5.87, 21.662], [6.334, 7.618, 22.144], [7.016, 9.344, 17.969], [4.964, 0.617, 23.619], [9.867, 2.532, 18.487], [7.78, 4.12, 23.663], [8.009, 9.385, 19.702], [6.999, 1.996, 17.907], [7.404, 4.038, 19.965], [7.446, 9.37, 21.849], [6.938, 3.205, 12.336], [3.669, 2.363, 23.246], [8.926, 2.369, 23.227], [10.218, 7.619, 23.594], [7.778, 0.621, 23.662], [10.175, 5.868, 21.639], [3.668, 5.864, 23.244], [4.921, 9.369, 21.663], [9.199, 7.706, 19.706], [0.534, 0.494, 18.178], [2.521, 7.613, 23.662], [6.917, 0.584, 20.15], [2.521, 4.114, 23.662], [4.965, 7.615, 23.619], [1.089, 0.614, 22.127], [9.725, 5.531, 18.516], [0.313, 7.4, 18.553], [1.089, 4.114, 22.124], [9.06, 4.128, 15.621], [2.521, 0.613, 23.667], [2.743, 2.437, 16.1], [8.926, 5.868, 23.226], [0.596, 4.065, 18.211], [2.047, 2.368, 18.096], [10.22, 4.115, 23.595], [6.679, 7.604, 20.001], [10.217, 0.618, 23.594], [4.965, 4.117, 23.62], [4.125, 4.039, 19.381], [4.922, 2.37, 21.663], [1.526, 0.556, 20.022], [6.845, 0.474, 15.234], [3.194, 9.555, 19.922], [1.602, 7.73, 20.016], [2.204, 2.362, 21.848], [5.689, 7.611, 18.028], [1.089, 7.615, 22.124], [8.925, 9.368, 23.227], [6.027, 0.473, 17.014], [7.448, 5.869, 21.847], [4.434, 1.63, 16.85], [4.127, 7.838, 19.462], [7.779, 7.618, 23.661], [6.334, 4.119, 22.145], [10.174, 9.368, 21.639], [1.268, 9.558, 14.19], [9.297, 0.326, 19.275], [4.154, 0.733, 19.674], [2.424, 8.897, 14.541], [3.242, 9.301, 16.963], [2.994, 1.595, 14.284], [0.768, 1.531, 13.526], [6.16, 7.44, 15.859], [2.079, 1.89, 13.312], [3.859, 3.919, 15.653], [0.956, 0.929, 16.145], [5.002, 3.087, 13.381], [7.88, 4.371, 14.878], [7.641, 8.676, 14.245], [2.585, 2.653, 12.274], [0.851, 3.805, 16.163], [5.615, 4.093, 17.234], [6.848, 8.017, 15.001], [2.482, 9.793, 18.01], [10.38, 4.231, 15.248], [2.633, 8.746, 15.911], [0.002, 9.11, 17.683], [1.565, 4.077, 20.024]]}, "structure_after_r2SCAN": {"cell_angstrom": [10.5, 10.5, 29.0], "elements": "O Si Si Si O O O Si O O O O O O O Si O O Si Si O O Si O O Si O O Si O Si O Si O Si O O O Si O O O O O Si Si O O O Si O O O O Si O O Si O O O O O Si O Si O Si Si Si O O O O Hf O O O Hf Hf O Hf O Hf Hf O O Hf O O O O Hf O O O O Hf Hf O O O Hf O O Hf O O O O Hf O Hf Hf O O Hf Hf Hf O O O O O O O O O Hf O O Hf Hf Hf Hf O O O O Hf O O O O B B O O O B O O Pm B O O O Pm B O B O O O", "tags": "00010101100101010011101101110001011110000001000010010101011110101100010112121211111222221212111212222222112122211212121121221211112122121122211111111111111111111111", "positions_angstrom": [[7.743, 0.365, 5.667], [9.655, 6.299, 8.286], [7.18, 1.645, 6.542], [7.579, 4.549, 12.178], [1.966, 5.513, 5.869], [2.751, 3.874, 9.813], [10.245, 7.582, 7.501], [2.058, 9.252, 10.43], [1.411, 0.148, 10.981], [6.762, 8.245, 5.472], [7.498, 1.3, 8.12], [9.207, 0.422, 14.801], [8.402, 5.485, 7.635], [4.923, 9.181, 13.636], [0.429, 5.288, 8.207], [7.75, 10.597, 14.153], [3.124, 0.401, 6.893], [3.268, 7.054, 7.631], [9.996, 7.635, 11.03], [1.816, 3.592, 11.06], [6.762, 5.6, 11.238], [9.973, 4.476, 5.916], [5.158, 5.903, 11.269], [4.893, 7.14, 12.308], [5.882, 6.712, 7.46], [10.321, 5.158, 12.402], [7.839, 5.279, 13.653], [7.131, 10.097, 10.23], [1.796, 0.036, 7.763], [5.55, 1.588, 6.343], [4.544, 6.226, 8.218], [1.004, 8.057, 10.65], [3.195, 3.532, 8.31], [9.356, 6.788, 9.796], [0.291, 0.562, 14.638], [6.547, 4.065, 15.193], [0.116, 4.638, 13.901], [1.057, 1.199, 8.658], [6.973, 10.341, 8.669], [4.412, 6.795, 5.333], [4.245, 4.676, 7.836], [9.366, 8.758, 5.481], [4.045, 2.17, 8.418], [4.369, 4.662, 11.901], [7.913, 9.271, 6.062], [8.308, 4.665, 6.238], [7.144, 5.593, 5.434], [2.264, 9.379, 8.809], [0.549, 2.688, 10.67], [2.872, 6.86, 6.054], [5.365, 10.351, 8.311], [4.675, 6.404, 9.805], [7.734, 9.245, 7.71], [3.402, 8.997, 11.304], [6.051, 6.814, 5.848], [9.418, 0.754, 10.355], [7.751, 3.126, 6.212], [8.402, 10.325, 11.199], [9.11, 8.91, 11.434], [2.629, 8.084, 13.575], [10.04, 6.741, 12.372], [1.903, 3.441, 7.298], [9.113, 4.386, 11.653], [0.908, 4.65, 6.775], [1.238, 4.956, 11.647], [3.952, 8.351, 12.665], [0.64, 10.018, 6.792], [0.274, 8.526, 6.301], [4.538, 0.976, 7.461], [0.457, 1.183, 10.159], [1.712, 7.989, 5.663], [7.897, 0.461, 12.585], [1.512, 6.203, 17.877], [2.05, 6.145, 21.666], [7.918, 2.423, 19.367], [10.023, 2.65, 21.46], [4.377, 9.796, 17.011], [2.05, 9.646, 21.669], [2.969, 2.711, 19.691], [3.062, 6.254, 19.123], [4.204, 6.328, 17.528], [7.787, 6.23, 19.4], [6.804, 6.28, 17.729], [3.516, 9.644, 23.066], [6.18, 0.902, 21.964], [7.296, 2.653, 21.667], [4.768, 6.151, 21.482], [6.18, 7.899, 21.965], [6.827, 9.671, 17.753], [4.811, 0.898, 23.439], [9.691, 2.802, 18.369], [7.626, 4.402, 23.483], [7.776, 9.647, 19.494], [6.837, 2.351, 17.73], [7.168, 4.326, 19.818], [7.293, 9.651, 21.67], [6.797, 3.191, 12.44], [3.516, 2.644, 23.066], [8.773, 2.65, 23.047], [10.065, 7.9, 23.414], [7.625, 0.902, 23.482], [10.021, 6.149, 21.459], [3.515, 6.145, 23.064], [4.768, 9.65, 21.483], [8.985, 7.974, 19.548], [0.316, 0.798, 18.087], [2.368, 7.894, 23.483], [6.698, 0.863, 19.958], [2.368, 4.395, 23.482], [4.811, 7.896, 23.44], [0.936, 0.895, 21.947], [9.521, 5.789, 18.392], [0.09, 7.676, 18.404], [0.936, 4.395, 21.945], [8.899, 4.337, 15.578], [2.368, 0.894, 23.487], [2.563, 2.696, 15.985], [8.773, 6.149, 23.047], [0.398, 4.346, 18.083], [1.872, 2.636, 17.961], [10.066, 4.396, 23.415], [6.48, 7.889, 19.791], [10.063, 0.899, 23.415], [4.811, 4.398, 23.441], [3.96, 4.343, 19.181], [4.769, 2.652, 21.484], [1.345, 0.838, 19.872], [6.579, 0.859, 15.028], [3.031, 9.826, 19.742], [1.42, 7.994, 19.839], [2.051, 2.643, 21.669], [5.504, 7.887, 17.596], [0.935, 7.896, 21.945], [8.772, 9.649, 23.047], [5.865, 0.813, 16.873], [7.295, 6.15, 21.668], [4.328, 2.066, 16.816], [3.938, 8.151, 19.156], [7.626, 7.899, 23.481], [6.18, 4.4, 21.965], [10.021, 9.649, 21.46], [0.965, 9.662, 14.195], [9.082, 0.613, 19.162], [3.962, 1.014, 19.526], [2.058, 8.909, 14.519], [3.034, 9.637, 16.835], [2.991, 1.691, 14.252], [0.735, 1.634, 13.461], [5.722, 7.975, 15.682], [2.06, 1.952, 13.268], [3.683, 4.159, 15.44], [0.833, 1.163, 16.052], [4.857, 3.249, 13.469], [7.739, 4.562, 14.805], [7.318, 9.053, 14.309], [2.574, 2.691, 12.232], [0.703, 3.997, 16.059], [5.369, 4.368, 17.087], [5.94, 8.68, 14.519], [2.229, 10.084, 17.86], [10.202, 4.339, 15.148], [2.527, 8.938, 15.808], [-0.236, 9.396, 17.56], [1.39, 4.344, 19.864]]}, "notes_on_the_results": {"known_limit": "Where our DFT code holds a lanthanide's 4f shell in the core, it uses pslibrary's PAW files with an added f projector. That projector was set by agreement with VASP, so a repeat in VASP isn't wholly independent. "}, "run_times": ["melt and quench of 2 cells with the learned potential PET-MAD, 64 runs (164 atoms): 3,337 to 7,454 s each on 4 vCPUs (AMD EPYC).", "r²SCAN relaxation in our DFT code, 128 runs (164 atoms): 127 to 736 s each on 16 vCPUs (AMD EPYC, Intel Xeon).", "HSE06 single point in our DFT code, 4 runs (164 atoms): 388 to 731 s each on 16 vCPUs (AMD EPYC, Intel Xeon)."]}